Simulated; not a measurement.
{"formula": "FePd6Sn", "space_group": "P4/mmm", "property": "Bader charges", "method": {"name": "r²SCAN, with Bader's analysis of the density", "program": "our DFT code", "known_error": "In our tests on over 100 crystals, our DFT code's and VASP's mean charges of an element differed by 0.01 e in the median, and by about 0.3 e at most, in perchlorates, where our DFT code's match a calculation with all the electrons."}, "notes": ["Sites are numbered by element in the order of the structure's list, and are given only where an element's atoms differ by 0.05 e or more.", "A Bader charge is not an oxidation state: in a salt it's usually smaller, and in an alloy it also counts how the atoms share the space.", "Our own script averages the atoms' charges, and gives any maximum of the density on a bond between two like atoms of a non-metal or metalloid to those atoms.", "Electrons between the atoms, as in an electride, count as an atom's unless the density has a maximum there.", "The values leave out spin–orbit coupling.", "The remaining notes are on the crystal's structure and ground state.", "r²SCAN puts the magnetic metals Cr, Fe and Co too low in energy beside many of their compounds, so one that has been made can seem unstable, most of all where that element is among its competing phases.", "r²SCAN can give a metal moments that are too large, or that the real one lacks, and can choose the wrong order."], "values": {"mean_charges_e": {"Fe": 0.86, "Pd": -0.29, "Sn": 0.87}, "charges_of_unlike_sites_e": {"Pd1": -0.25, "Pd2": -0.31, "Pd3": -0.29}, "mean_basin_volumes_Å3": {"Fe": 10.9, "Pd": 15.9, "Sn": 15.4}}, "structure": {"cell": {"a": 3.95, "c": 7.805}, "sites": [["Fe", "1a", 0, 0, 0], ["Pd", "1c", 0.5, 0.5, 0], ["Pd", "1d", 0.5, 0.5, 0.5], ["Pd", "4i", 0, 0.5, 0.2394], ["Sn", "1b", 0, 0, 0.5]], "relaxed_in": "r²SCAN", "starting_structure": "a calculated one from the Alexandria database"}, "ground_state": {"method": "r²SCAN", "program": "our DFT code", "energy_above_hull_meV_per_atom": 20, "magnetic_order": "antiferromagnetic"}, "run_times": {"this_property": ["Our DFT code, r²SCAN single point with Bader charges (16 atoms, 392 k-points, spin-polarised): 31 s on 16 vCPUs (AMD EPYC)."]}}